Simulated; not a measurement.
{"formula": "MgSn(BO3)2", "space_group": "R-3", "property": "point defect", "of": {"defect": "Al on Mg's site"}, "method": {"name": "HSE06 supercell at one k-point, with the atoms held where r²SCAN left them after a search in PBEsol, and corrected for its size", "program": "VASP 6.6.1, with our DFT code for the band gap and the permittivities, and pydefect 0.10.1 for the correction", "known_error": "Twenty donors' levels were 0.13 eV from measured ones on average, but the eight deeper than 0.1 eV were 0.3 off and the worst 1.2."}, "notes": ["Charges from +1 to −1 were calculated, in a supercell of 110 atoms whose images lie 10.3 Å apart. There, at one mean-value k-point, away from Γ, VASP relaxed eleven defect structures with PBEsol, and then, with r²SCAN, the best at each charge that the defect held. A relaxation stops, often at its first step in the second functional, once it is predicted to gain under 4 meV more in the first or 8 meV in the second, and that gain is counted. One that runs out of steps may have up to 50 meV left. The size correction (after Kumagai and Oba) uses a static permittivity of 7.4 to 8.4 by axis.", "VASP then ran HSE06 on three of the defect's structures and on the perfect cell, with the atoms held. Those are the states that were stable in r²SCAN or might become so, and the hybrid hasn't tested any other charge. The valence-band top is the perfect cell's highest level, moved by r²SCAN's step from its k-point to the true top, and the gap of 5.8 eV is HSE06's by our DFT code. These values leave out spin–orbit coupling, which hardly changes the ground state's gap.", "Only the nearest neighbours are listed, so longer bonds may be left out.", "The remaining notes are on the crystal's structure and ground state.", "The gap in r²SCAN is typically 20 to 30% too narrow, by our tests."], "caution": "Some of these results are doubtful; see the notes after them.", "structure": {"cell": {"a": 4.715, "c": 14.937}, "sites": [["Mg", "3a", 0, 0, 0], ["Sn", "3b", 0, 0, 0.5], ["B", "6c", 0, 0, 0.248], ["O", "18f", 0.0024, 0.2932, 0.2485]], "relaxed_in": "r²SCAN", "starting_structure": "a calculated one from the Materials Project"}, "values": {"host_band_gap_eV": 5.84, "stable_charges": [1, -1], "transition_levels": [{"charges": "+1/-1", "above_valence_band_eV": 4.98, "below_conduction_band_eV": 0.86}]}, "ground_state": {"method": "r²SCAN", "program": "our DFT code", "energy_above_hull_meV_per_atom": 0, "magnetic_order": "none"}, "notes_on_the_results": {"notes": ["As the Fermi level rises through the gap, the defect's charge goes from +1 to −1. (+1/−1) lies 4.98 eV above the valence-band top and 0.86 eV below the conduction-band bottom. It takes more than one electron at once (negative U), and there the charge 0 lies 0.21 eV higher.", "Counting from the valence-band top, the study from r²SCAN's energies, in the same gap, has (+1/0) at 4.50 eV; (0/−1) unsettled at 5.59 eV. That study's energy at a charge of 0 isn't plain r²SCAN's, whose self-interaction tends to spread a carrier. The trapped electron's energy is taken from its orbital, as calculated in the same structure without that carrier. Not all of that study's levels are settled.", "At a charge of +1, it has 6 O at 1.97 Å, where Mg had 6 O at 2.11 Å. At a charge of −1, it has 6 O at 1.79 to 2.02 Å, where Mg had 6 O at 2.11 Å.", "With self-interaction taken out, the study in r²SCAN traps an electron 1.34 eV from the conduction-band bottom, at a charge of 0. Methods can differ by half an eV or more on such a carrier, even on one structure.", "HSE06 often makes so wide a gap too narrow, by a few tenths of an eV or, in the widest, by over 2 eV, so levels may lie further from one edge or both than is given, and one just inside the true gap may be missed."]}, "run_times": {"this_property": ["Our DFT code, r²SCAN single point (10 atoms, 100 k-points): 6 s on 4 vCPUs (AMD EPYC).", "Our DFT code, HSE06 single point with band energies (10 atoms, 4×4×4 k-mesh, bands at 1 k-point): 15 s on 16 vCPUs (AMD EPYC).", "Our DFT code, r²SCAN single point with band energies (10 atoms, 200 k-points, bands at 4 k-points): 8 s on 4 vCPUs (AMD EPYC).", "Our DFT code, r²SCAN DFPT Γ-point phonons, permittivity and Born charges with their ground state (10 atoms, 100 k-points, further k-points of its own for the field's response): 16 s on 16 vCPUs (AMD EPYC).", "pydefect, finite-size charge corrections, 15 runs: 2 to 4 s each on 4 vCPUs, summing to 38 s.", "Its runs, timed or not, include those on the perfect crystal, and the semilocal search for the defect's structures."]}}